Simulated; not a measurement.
{"formula": "Ce2Ir2Pb", "space_group": "P4/mbm", "property": "plasma frequency and Fermi velocity", "method": {"name": "r²SCAN", "program": "The DFT code and BoltzTraP2 26.3.1", "known_error": "In our tests on 28 metals, its plasma frequencies missed the measured ones by 13% in the median and were mostly too high, most of all in the magnets Fe and FeSn, at 1.7 and 2.6 times the measured."}, "notes": ["BoltzTraP2 interpolated the bands from 616 irreducible k-points. The sums over the Fermi surface are at 300 K, without spin–orbit coupling. The plasma frequency is Drude's, unscreened. All electrons are taken to have one mean free path λ, which isn't calculated. Correlations that make electrons heavier are left out.", "Where Ce's 4f states lie at the Fermi level, their correlation can make the real velocity and plasma frequency far lower.", "The remaining notes are on the crystal's structure and ground state.", "r²SCAN leaves the 4f electron of trivalent Ce at the Fermi level, which can make an insulator a metal. A partly filled 4f shell has several states in r²SCAN, and a calculation can end in one that is up to 0.1 eV per atom above the lowest."], "structure": {"cell": {"a": 7.785, "c": 3.664}, "sites": [["Ce", "4g", 0.1707, 0.6707, 0], ["Ir", "4h", 0.3682, 0.8682, 0.5], ["Pb", "2b", 0, 0, 0.5]], "relaxed_in": "r²SCAN", "starting_structure": "a calculated one from the Alexandria database"}, "values": {"plasma_frequency_eV": 2.8, "rms_fermi_velocity_1e5_m_per_s": 2.8, "resistivity_times_mean_free_path_1e-16_ohm_m2": 18.6, "lowest_plasma_frequency_eV": 2.62, "highest_plasma_frequency_eV": 3.13, "resistivity_times_mean_free_path_along_best_axis_1e-16_ohm_m2": 16.6, "resistivity_times_mean_free_path_along_worst_axis_1e-16_ohm_m2": 19.8}, "ground_state": {"method": "r²SCAN", "program": "dft", "energy_above_hull_meV_per_atom": 3, "magnetic_order": "none"}, "notes_on_the_results": {"notes": ["The plasma frequency is 2.62 eV in the ab plane and 3.13 along c, with a root mean square of 2.80. On their own k-mesh, these sums have 0.85 states per eV and atom at the Fermi level.", "The resistivity times λ is 19.8 × 10⁻¹⁶ Ω m² in the ab plane and 16.6 along c, with a harmonic mean of 18.6."]}, "run_times": {"this_property": ["r²SCAN single point with band energies (10 atoms, 192 k-points, bands at 48 k-points): 31 s on 4 vCPUs (Intel Xeon).", "r²SCAN single point with band energies, 6 runs (10 atoms, 192 k-points): from 15 s (bands at 252 k-points) to 27 s (bands at 320 k-points) on 16 vCPUs (Intel Xeon), summing to 2.0 min.", "BoltzTraP2, band interpolation and Boltzmann transport, 4 runs (10 atoms, 12 bands): from 4 s (105 irreducible k-points) to 7 s (616 irreducible k-points) on 4 vCPUs (AMD EPYC), summing to 20 s.", "Together these used 36 vCPU-minutes."]}}